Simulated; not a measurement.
{"fragment": "SiH3SiH2", "formula": "Si2H5", "face": "Rh(111)", "about": "Part of a network of reactions for the thermal atomic layer deposition of Rh on itself. The slab was cut from the crystal at rev-vdW-DF2's lattice (a = 3.811 Å), and is 6.6 Å thick, with its lowest 50% of atoms held. In rev-vdW-DF2's tests of this slab with Cl, CO and an adatom, a finer k-mesh than the energies' moved an energy of adsorption by up to 0.01 eV (0.6%), a wider cell (where the site was the same) by 0.04 eV (2.1%), and more held layers by 0.06 eV (3.0%), where the percentages are of those energies' mean size. The clean slab has no moment in rev-vdW-DF2, but r²SCAN+rVV10 has a magnetic state that is 3 meV an atom lower, which isn't used.", "method": "Plane-wave PAW DFT. rev-vdW-DF2 made the structures and vibrations, from starts that learned potentials proposed, and r²SCAN+rVV10, optB88-vdW and RPBE are single points on those structures. optB88-vdW is close kin to rev-vdW-DF2, so their agreement shows little, and RPBE has no dispersion, so it binds large fragments too weakly. A star marks what is adsorbed. Each fragment is alone in its cell on a clean face, where a film that grows is crowded and rough. Energies are electronic, with no zero-point energy unless they say so. The slab is Rh64, with its lowest 32 atoms held, in a cell of 1.01 nm² by 22.5 Å, with a dipole correction. Its k-mesh is 2×2 shifted for structures and 3×3 shifted for energies, which are extrapolated from a Gaussian smearing of 0.2 eV. Each energy had a search for lower electronic states. rev-vdW-DF2's also tested for a magnet, and the other methods have spin only where it found one. Free molecules and solids were relaxed in rev-vdW-DF2 too, in cells and meshes of their own, and each method has one cutoff for them and the slab. Atoms count as bonded within 1.22 times the sum of their covalent radii plus 0.1 Å, and hollows of different stacking aren't told apart. Wavenumbers are with the slab held still, so by the reduced mass the stretch of a bond to one of its atoms is too low, by up to about half where that atom is much the lighter.", "search": "The learned potential PET-MAD relaxed 40 starts, which were made by docking it at random sites. Another learned potential relaxed 96 more starts. DFT relaxed 2 of the proposed structures.", "known_errors": ["Against 9 binding energies of H, O and small molecules on Ru, Rh and Ir, derived from measurements, the mean absolute error was 0.33 eV (29% of the mean size) in rev-vdW-DF2, 0.49 (43%) in r²SCAN+rVV10, 0.33 (29%) in optB88-vdW and 0.29 (25%) in RPBE. In rev-vdW-DF2, all of them were too strong. RPBE's error is mostly that of NH₃ and two alkanes, which it binds too weakly or not at all. In rev-vdW-DF2, 7 differences between them of over 0.2 eV (0.61 on average) were 25% off, and 100% had the right sign. So rev-vdW-DF2 missed our pass mark (0.2 eV and 25%, with differences under 50% off and 85% right in sign). Trends between faces are barely tested. No measured case had a halogen, a precursor or a large ligand, or was on Mo or a compound.", "A random 75 early fragments were searched again, about three times as hard and from another seed. In rev-vdW-DF2 that found a state over 0.1 eV lower (3% of a mean formation energy) in 6 of them, by at most 0.8 eV. The larger ones among them had had about 50 to 65 starts on PET-MAD, where later ones have 112."], "first_starts_that_became_something_else_on_PET-MAD": {"SiH3Si* + 2 H*": 14, "2 SiH* + 3 H*": 12, "SiH* + 4 H* + Si*": 8, "SiHSi* + 4 H*": 5, "others": 1}, "outcome": "No minimum was found in which it stays whole. In rev-vdW-DF2 the lowest of its starts relaxed to SiHSiH* + 3 H*.", "run_times": ["a search for a fragment's poses with the learned potential PET-MAD (71 atoms): 243 s on 16 vCPUs (AMD EPYC).", "relaxations with a learned potential, and not DFT (71 atoms): 20 s on one shared H100.", "rev-vdW-DF2 relaxation of a slab, 3 runs (64 to 71 atoms): 27 to 118 s each on 16 vCPUs (AMD EPYC).", "rev-vdW-DF2 single point on a slab, with a search for lower electronic states, 2 runs (64 atoms): 21 to 254 s each on 16 vCPUs (AMD EPYC).", "r²SCAN+rVV10 single point on a slab, with a search for lower electronic states (64 atoms): 103 s on 16 vCPUs (AMD EPYC).", "optB88-vdW single point on a slab, with a search for lower electronic states (64 atoms): 43 s on 16 vCPUs (AMD EPYC).", "RPBE single point on a slab, with a search for lower electronic states (64 atoms): 26 s on 16 vCPUs (AMD EPYC)."]}